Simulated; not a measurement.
{"material": "amorphous SiO₂/largely crystalline HfO₂ with an oxide layer of Y, at 10.9×10¹⁴ cations/cm²", "family": "thinner and thicker dipole layers between amorphous silica and largely crystalline hafnia", "design": {"dopant": "Y", "codopant": null, "share": 50, "cations": 12}, "added_cations_1e14_per_cm2": {"Y": 10.88}, "method": "Learned potentials made this structure. NEP89 quenched the two films, and PET-MAD relaxed them, and then, with every mass set to 25 u, melted the middle of the stack at 5000 K, held it at 3200 K for 4.5 ps, cooled it to 1400 K in 9 ps and then to 100 K, and relaxed it. r²SCAN at 500 eV (PAW, Γ point, dipole correction) then relaxed it for up to 12 steps, towards 0.12 eV/Å. Atoms tagged 0 stayed where the potentials put them, and those tagged 2 moved as one body. The undoped stacks' and crystalline oxides' values were calculated beforehand in the DFT code, with the same PAW files. A threshold shift is the vacuum step of a blank, which is the same stack with a layer of HfO₂, less this stack's. The blank's layer has as many cations as this one. What HSE06 adds to the blank is taken from a blank with eight. No cell was tested for whether bonds still join the silica to the hafnia.", "check_against_measurements": "At this dose the method failed its check. With La, Al and Y, mean shifts from the blank were 0.37 V off, where predicting no shift gives 0.29, though the three came out in the measured order. From the stack with no layer, which wasn't the check's zero, they were 0.20 V off. The measured values were interpolated or scaled from other doses, and the other elements and quantities are unchecked at this one. Measured with Y alone, in other stacks: −0.14 V for 0.1 nm of its oxide, and −0.22 V for 0.7 nm (Zheng et al., IEEE Transactions on Electron Devices, 2022).", "limits": "There is no silicon channel, gate metal or fixed charge, and the layer was put at the interface by hand. The potentials have no explicit long-range electrostatics. PET-MAD's energies favour large dipoles more than r²SCAN's do, so it probably exaggerates differences between layers. The slab's free faces can set its gap. The melt's height is fixed by an assumed volume for each oxide, which the added thickness mostly repeats.", "note": "This is one small glass. Its step scatters from glass to glass by 0.6 to 1.2 V, depending on the layer, so only the mean of many is a prediction. A state's shares are as the DFT code divides it among the atoms, and another division would give other shares.", "zero_of_the_shifts": "The blank only adds HfO₂ to HfO₂, which should shift nothing, yet its vacuum step lies 0.41 ± 0.05 V from that of the stack with no layer, for an unknown cause. So the zero of these shifts is unsure by about that much, and those from the blank were mostly more negative than the measured ones.", "threshold_shift_of_all_cells_V": {"mean": -0.667, "standard_error": 0.079, "cells": 128, "mean_from_the_stack_with_no_layer": -0.257}, "r2SCAN": {"vacuum_step_hafnia_less_silica_eV": -1.375, "slab_gap_eV": 4.021, "highest_filled_state_shares": {"O": 0.93, "Si": 0.0, "Hf": 0.01, "Y": 0.06}, "lowest_empty_state_shares": {"O": 0.4, "Si": 0.0, "Hf": 0.6, "Y": 0.0}, "threshold_shift_V": -0.607, "largest_force_left_eV_per_angstrom": 0.054, "dopants": {"Y": {"effective_coordination_number": 5.15, "oxygen_bond_angstrom": 2.261, "share_of_its_oxygens_on_Si": 0.26, "share_of_its_oxygens_on_Hf": 0.55}}, "Si_O_Si_bridges": 44, "oxygens_on_one_Si": 8, "O_O_bonds": 0}, "structure_from_the_learned_potentials": {"cell_angstrom": [10.5, 10.5, 31.0], "elements": "O Si O O O O O O O O O O O Si Si Si O O Si Si O O O O Si Si O Si Si O Si O Si O O O O Si O Si Si O O O Si O O O O O Si O O O O O O O Si O Si O Si O O Si Si Si Si O O O Hf O O Hf Hf O O O O O O O O O O O O Hf O O O Hf O Hf O O O O O O Hf O Hf O O Hf Hf Hf O O Hf O O O Hf Hf O O O O Hf O Hf Hf O Hf O Hf O Hf O O Hf Hf O O O Hf O O O Hf O Y Y O O Y O O O O O Y O O O O O Y O Y O O Y Y Y O Y Y Y O", "tags": "011001110001000011001101111100011001001110000010100101100001111000110011111211222221112122211112112122211122112122221122112121221122211222111212111111111111111111111111111111", "positions_angstrom": [[9.02, 7.674, 6.27], [8.322, 6.673, 13.729], [3.025, 7.327, 11.054], [6.569, 7.898, 8.88], [5.704, 0.952, 7.922], [2.485, 8.04, 13.54], [7.146, 1.002, 18.611], [2.97, 0.048, 12.722], [7.184, 9.766, 6.332], [5.627, 4.313, 5.704], [6.888, 3.154, 7.589], [2.655, 1.378, 10.293], [9.786, 10.264, 6.23], [10.114, 6.482, 6.608], [3.222, 9.884, 6.55], [6.782, 3.162, 5.961], [2.009, 10.339, 15.116], [1.984, 5.47, 12.846], [4.653, 4.762, 6.97], [9.652, 3.538, 6.245], [5.645, 6.177, 10.586], [1.818, 9.42, 9.91], [3.261, 10.345, 8.102], [5.612, 2.804, 9.958], [5.731, 5.802, 12.128], [1.935, 7.807, 9.951], [5.913, 4.192, 12.268], [9.293, 9.484, 13.566], [9.175, 4.836, 8.867], [6.327, 1.685, 5.47], [5.993, 0.391, 6.398], [7.047, 10.061, 10.466], [2.933, 9.538, 14.058], [0.166, 2.249, 6.103], [3.303, 5.57, 6.545], [9.481, 6.35, 12.574], [5.41, 5.811, 7.936], [2.508, 6.942, 6.962], [6.018, 10.261, 13.078], [5.646, 2.75, 11.56], [7.716, 8.852, 9.596], [2.224, 7.022, 8.555], [3.272, 8.268, 6.47], [9.987, 6.098, 8.2], [8.67, 9.215, 6.761], [1.891, 0.118, 5.929], [8.547, 7.975, 10.7], [4.352, 3.371, 7.806], [8.585, 0.007, 12.54], [10.084, 5.055, 5.798], [0.534, 0.724, 6.632], [9.808, 4.4, 10.28], [1.067, 7.062, 6.251], [4.326, 9.245, 14.836], [4.195, 2.318, 12.158], [8.748, 9.251, 8.382], [8.274, 3.358, 5.389], [9.363, 3.619, 7.828], [5.638, 2.512, 8.395], [6.921, 1.857, 11.92], [7.077, 0.213, 12.003], [4.385, 6.198, 12.948], [9.878, 7.609, 11.534], [4.597, 10.316, 5.83], [0.81, 0.624, 8.262], [6.348, 6.304, 9.136], [2.803, 1.461, 11.937], [2.862, 6.789, 12.58], [2.168, 0.381, 9.152], [7.698, 5.417, 9.131], [8.355, 8.242, 14.112], [0.557, 7.175, 10.564], [8.755, 5.581, 17.128], [4.69, 5.643, 15.91], [7.23, 8.784, 22.045], [2.016, 0.793, 25.178], [0.434, 2.4, 20.326], [9.009, 6.228, 19.099], [3.765, 7.192, 25.61], [3.765, 9.999, 25.551], [7.264, 10.001, 25.559], [7.267, 1.942, 25.609], [3.766, 4.75, 25.556], [2.204, 9.2, 19.638], [7.292, 3.592, 21.948], [3.833, 3.664, 21.806], [9.006, 4.796, 23.602], [4.111, 0.698, 17.314], [9.014, 7.518, 23.795], [9.015, 0.796, 25.181], [5.514, 10.044, 23.597], [5.808, 8.777, 19.891], [0.208, 3.591, 22.005], [7.258, 7.238, 19.562], [8.675, 8.705, 19.886], [2.016, 6.044, 25.183], [5.333, 6.121, 19.535], [5.827, 3.471, 19.81], [9.005, 10.045, 23.597], [1.731, 3.961, 19.918], [7.264, 4.752, 25.564], [5.515, 4.796, 23.602], [5.517, 0.794, 25.182], [7.609, 4.008, 17.019], [5.492, 4.89, 21.379], [3.791, 8.956, 21.844], [3.765, 1.94, 25.609], [0.266, 3.38, 24.083], [5.462, 10.255, 18.3], [2.011, 5.263, 21.382], [2.013, 4.792, 23.6], [3.854, 6.238, 21.556], [3.768, 8.63, 24.08], [2.016, 2.265, 23.791], [5.516, 7.517, 23.797], [2.013, 10.04, 23.596], [2.037, 9.98, 21.455], [9.073, 4.951, 21.427], [0.263, 10.0, 25.548], [0.266, 7.192, 25.609], [9.847, 10.251, 14.821], [9.478, 0.996, 20.382], [0.266, 8.629, 24.079], [7.195, 0.801, 21.526], [7.266, 3.385, 24.086], [8.846, 9.928, 21.45], [7.267, 7.194, 25.611], [3.766, 3.381, 24.082], [0.251, 9.102, 21.804], [7.491, 2.263, 20.159], [0.267, 1.941, 25.608], [9.014, 6.046, 25.186], [5.518, 2.268, 23.797], [7.328, 6.055, 21.218], [3.8, 7.606, 19.86], [5.517, 6.045, 25.187], [9.016, 2.269, 23.795], [0.264, 4.75, 25.554], [6.99, 6.79, 17.55], [5.638, 9.994, 21.533], [4.713, 0.639, 20.178], [2.016, 7.514, 23.793], [4.237, 8.354, 17.947], [7.265, 8.634, 24.083], [9.644, 3.224, 13.761], [5.297, 7.745, 16.164], [0.602, 1.68, 14.562], [9.1, 3.531, 19.926], [10.369, 8.762, 12.554], [1.544, 3.533, 17.319], [5.482, 2.867, 14.806], [7.678, 1.32, 15.462], [0.122, 5.137, 17.09], [0.024, 9.213, 17.742], [2.14, 6.57, 19.684], [7.682, 3.305, 14.836], [8.411, 5.746, 15.026], [0.166, 6.175, 21.405], [0.12, 1.574, 16.69], [1.904, 1.377, 21.279], [2.154, 3.171, 15.273], [8.858, 0.173, 16.886], [3.654, 3.704, 17.962], [1.808, 10.456, 17.42], [1.628, 1.738, 18.763], [6.521, 9.618, 16.694], [5.508, 4.669, 17.732], [3.832, 4.201, 14.48], [5.641, 0.637, 15.092], [1.563, 2.323, 12.481], [3.599, 2.512, 19.781], [0.223, 7.76, 19.393], [0.231, 4.212, 12.195], [6.914, 6.448, 12.976]]}, "structure_after_r2SCAN": {"cell_angstrom": [10.5, 10.5, 31.0], "elements": "O Si O O O O O O O O O O O Si Si Si O O Si Si O O O O Si Si O Si Si O Si O Si O O O O Si O Si Si O O O Si O O O O O Si O O O O O O O Si O Si O Si O O Si Si Si Si O O O Hf O O Hf Hf O O O O O O O O O O O O Hf O O O Hf O Hf O O O O O O Hf O Hf O O Hf Hf Hf O O Hf O O O Hf Hf O O O O Hf O Hf Hf O Hf O Hf O Hf O O Hf Hf O O O Hf O O O Hf O Y Y O O Y O O O O O Y O O O O O Y O Y O O Y Y Y O Y Y Y O", "tags": "011001110001000011001101111100011001001110000010100101100001111000110011111211222221112122211112112122211122112122221122112121221122211222111212111111111111111111111111111111", "positions_angstrom": [[9.02, 7.674, 6.27], [8.347, 6.658, 13.66], [3.049, 7.33, 11.004], [6.569, 7.898, 8.88], [5.704, 0.952, 7.922], [2.434, 8.028, 13.453], [7.145, 0.977, 18.348], [3.037, 0.015, 12.574], [7.184, 9.766, 6.332], [5.627, 4.313, 5.704], [6.888, 3.154, 7.589], [2.719, 1.404, 10.228], [9.786, 10.264, 6.23], [10.114, 6.482, 6.608], [3.222, 9.884, 6.55], [6.782, 3.162, 5.961], [2.014, 10.359, 14.926], [2.017, 5.446, 12.762], [4.653, 4.762, 6.97], [9.652, 3.538, 6.245], [5.628, 6.164, 10.569], [1.81, 9.433, 9.914], [3.261, 10.345, 8.102], [5.608, 2.804, 9.958], [5.73, 5.812, 12.108], [1.939, 7.821, 9.934], [5.905, 4.201, 12.261], [9.294, 9.47, 13.494], [9.175, 4.836, 8.867], [6.327, 1.685, 5.47], [5.993, 0.391, 6.398], [7.066, 10.1, 10.398], [2.945, 9.522, 13.914], [0.166, 2.249, 6.103], [3.303, 5.57, 6.545], [9.498, 6.341, 12.512], [5.41, 5.811, 7.936], [2.508, 6.942, 6.962], [6.017, 10.197, 12.964], [5.636, 2.757, 11.556], [7.714, 8.853, 9.579], [2.224, 7.022, 8.555], [3.272, 8.268, 6.47], [9.987, 6.098, 8.2], [8.67, 9.215, 6.761], [1.891, 0.118, 5.929], [8.531, 7.966, 10.682], [4.352, 3.371, 7.806], [8.595, 0.014, 12.482], [10.084, 5.055, 5.798], [0.534, 0.724, 6.632], [9.805, 4.389, 10.266], [1.067, 7.062, 6.251], [4.33, 9.211, 14.681], [4.171, 2.36, 12.15], [8.748, 9.251, 8.382], [8.274, 3.358, 5.389], [9.363, 3.619, 7.828], [5.638, 2.512, 8.395], [6.907, 1.86, 11.927], [7.088, 0.21, 11.939], [4.39, 6.231, 12.913], [9.88, 7.603, 11.483], [4.597, 10.316, 5.83], [0.81, 0.624, 8.262], [6.348, 6.304, 9.136], [2.814, 1.455, 11.868], [2.866, 6.783, 12.518], [2.168, 0.381, 9.152], [7.698, 5.417, 9.131], [8.358, 8.227, 14.032], [0.562, 7.172, 10.522], [8.795, 5.512, 17.012], [4.778, 5.636, 15.692], [7.286, 8.777, 21.701], [2.07, 0.791, 24.839], [0.48, 2.382, 20.01], [9.035, 6.145, 19.022], [3.818, 7.19, 25.271], [3.818, 9.997, 25.212], [7.317, 9.999, 25.219], [7.32, 1.94, 25.27], [3.819, 4.748, 25.217], [2.27, 9.18, 19.322], [7.367, 3.568, 21.603], [3.864, 3.648, 21.492], [9.059, 4.794, 23.263], [4.193, 0.65, 16.989], [9.068, 7.516, 23.456], [9.068, 0.794, 24.842], [5.567, 10.042, 23.258], [5.832, 8.748, 19.617], [0.256, 3.594, 21.661], [7.284, 7.236, 19.353], [8.701, 8.721, 19.536], [2.069, 6.042, 24.844], [5.374, 6.095, 19.258], [5.852, 3.445, 19.514], [9.058, 10.043, 23.258], [1.767, 3.947, 19.586], [7.317, 4.75, 25.225], [5.568, 4.794, 23.262], [5.57, 0.792, 24.843], [7.661, 3.939, 16.876], [5.53, 4.875, 21.069], [3.838, 8.935, 21.53], [3.819, 1.938, 25.269], [0.32, 3.378, 23.744], [5.488, 10.208, 18.037], [2.052, 5.235, 21.075], [2.066, 4.79, 23.261], [3.895, 6.221, 21.266], [3.821, 8.628, 23.741], [2.07, 2.263, 23.452], [5.569, 7.515, 23.458], [2.066, 10.038, 23.256], [2.098, 9.982, 21.128], [9.125, 4.979, 21.047], [0.317, 9.998, 25.209], [0.32, 7.19, 25.269], [9.87, 10.214, 14.746], [9.504, 0.991, 20.018], [0.32, 8.627, 23.74], [7.24, 0.792, 21.198], [7.319, 3.383, 23.746], [8.893, 9.931, 21.104], [7.32, 7.192, 25.272], [3.82, 3.379, 23.743], [0.304, 9.105, 21.431], [7.548, 2.273, 19.85], [0.321, 1.939, 25.268], [9.068, 6.044, 24.847], [5.571, 2.266, 23.458], [7.329, 6.05, 21.001], [3.839, 7.584, 19.579], [5.57, 6.043, 24.848], [9.069, 2.267, 23.456], [0.318, 4.748, 25.215], [7.099, 6.77, 17.352], [5.686, 9.996, 21.223], [4.694, 0.595, 19.885], [2.069, 7.512, 23.454], [4.303, 8.312, 17.671], [7.318, 8.632, 23.744], [9.623, 3.206, 13.636], [5.402, 7.714, 15.9], [0.545, 1.66, 14.42], [9.164, 3.517, 19.573], [10.374, 8.768, 12.483], [1.543, 3.537, 17.091], [5.481, 2.851, 14.732], [7.692, 1.291, 15.289], [0.185, 5.214, 16.944], [0.078, 9.207, 17.525], [2.182, 6.552, 19.398], [7.678, 3.269, 14.696], [8.447, 5.711, 14.933], [0.237, 6.178, 21.145], [0.102, 1.616, 16.539], [1.931, 1.372, 20.995], [2.109, 3.178, 15.048], [8.864, 0.162, 16.767], [3.687, 3.657, 17.633], [1.858, 10.421, 17.19], [1.716, 1.697, 18.493], [6.593, 9.57, 16.481], [5.543, 4.62, 17.47], [3.842, 4.168, 14.349], [5.637, 0.63, 14.958], [1.527, 2.255, 12.37], [3.636, 2.492, 19.48], [0.288, 7.746, 19.132], [0.263, 4.196, 12.141], [6.919, 6.449, 12.944]]}, "run_times": ["melt and quench of 2 cells with the learned potential PET-MAD, 64 runs (174 atoms): 2,222 to 5,512 s each on 4 vCPUs (AMD EPYC, Intel Xeon).", "r²SCAN relaxation, 128 runs (174 atoms): 111 to 937 s each on 16 vCPUs (AMD EPYC, Intel Xeon).", "HSE06 single point, 4 runs (174 atoms): 446 to 554 s each on 16 vCPUs (AMD EPYC)."]}